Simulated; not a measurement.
{"formula": "K2Pb(OH)6", "space_group": "R-3", "property": "point defect", "of": {"defect": "interstitial H"}, "method": {"name": "r²SCAN supercell at one k-point, searched from several starting structures in PBEsol, corrected for its size, and set against HSE06's band edges", "program": "VASP 6.6.1, with our DFT code for the band edges and the permittivity, and pydefect 0.10.1 for the correction"}, "notes": ["Charges from +1 to −1 were calculated, in a supercell of 105 atoms whose images lie 11.0 Å apart. There, at one mean-value k-point, away from Γ, VASP relaxed ten defect structures with PBEsol, and then, with r²SCAN, the best at each charge that the defect held. A relaxation stops, often at its first step in the second functional, once it is predicted to gain under 4 meV more in the first or 8 meV in the second, and that gain is counted. One that runs out of steps may have up to 50 meV left. The size correction (after Kumagai and Oba) uses a static permittivity of 7.0 to 7.9 by axis.", "Only its likeliest places were calculated, so a lower one may have been missed. Only the nearest neighbours are listed, so longer bonds may be left out. In such a compound of Pb, HSE06's gap may be too wide as well as too narrow, and the levels' depths err with it. The edges' error also passes into the formation energies of charged states, and of those with a shallow or localised carrier.", "The remaining notes are on the crystal's structure and ground state.", "The gap in r²SCAN is typically 20 to 30% too narrow, by our tests."], "caution": "Some of these results are doubtful; see the notes after them.", "structure": {"cell": {"a": 6.641, "c": 12.839}, "sites": [["K", "6c", 0, 0, 0.2875], ["Pb", "3a", 0, 0, 0], ["O", "18f", 0.0293, 0.4472, 0.762], ["H", "18f", 0.0018, 0.449, 0.1953]], "relaxed_in": "r²SCAN", "starting_structure": "a calculated one from the Materials Project"}, "values": {"host_band_gap_eV": 3.79, "stable_charges": null, "transition_levels": [{"charges": "+1/0", "above_valence_band_eV": null, "below_conduction_band_eV": null}, {"charges": "0/-1", "above_valence_band_eV": null, "below_conduction_band_eV": null}], "formation_energy_with_fermi_level_at_valence_band_top_eV": {"+1": -1.76, "0": null, "-1": 4.32}, "formation_energy_with_fermi_level_in_mid_gap_eV": null, "growth_for_these_energies": {"chemical_potentials_from_elements_at_0_K_eV": {"H": -1.18}, "in_equilibrium_with": ["solid KOH·H₂O from the Materials Project", "solid PbO from the Materials Project", "solid Pb₃O₂(OH)₂ from the Materials Project"]}, "opposite_growth": {"chemical_potentials_from_elements_at_0_K_eV": {"H": -1.31}, "in_equilibrium_with": ["solid KOH·H₂O from the Materials Project", "solid PbO from the Materials Project", "solid KOH from the Materials Project"], "adds_to_formation_energy_eV": 0.13}, "unpaired_electrons": {"+1": 0, "0": 1, "-1": 0}}, "ground_state": {"method": "r²SCAN", "program": "our DFT code", "energy_above_hull_meV_per_atom": 0, "magnetic_order": "none"}, "notes_on_the_results": {"notes": ["Aligned by the mean electrostatic potential, HSE06's valence-band top lies 0.69 eV below r²SCAN's, and its conduction-band bottom 0.31 eV above r²SCAN's, whose gap is 2.79 eV with the supercell's settings. These values leave out spin–orbit coupling, which hardly changes the ground state's gap. Unless it is said below, a deep level stays put while those edges move, so its depth changes by that edge's shift.", "The charges' crossing (+1/−1) lies 3.04 eV above the valence-band top.", "At a charge of +1, it has 1 O at 0.97 Å, and one H atom has moved 0.8 Å away from it. At a charge of −1, it has 1 O at 0.99 Å, and one O atom has moved 0.9 Å towards it. At a charge of 0 the defect has the localised electron. 30% of its orbital is on one Pb, with 56% in all on five O nearby. The Pb's 6 bonds to O, of 2.15 to 2.38 Å, lengthen by between 0.10 and 0.23 Å.", "By these energies the crystal can't form from H₂ and O₂ at 1000 K and 1 bar (−0.71 eV for H and −1.10 eV for O), so the growth that needs the least of those gases is taken, whether or not it is the best. From H₂ gas at 1000 K and 1 bar, whatever else that would form, H⁺ costs −2.23 eV with the Fermi level at the valence-band top.", "The following capture's numbers are only for information, and aren't settled, since the energy of one of its two charges isn't. At a charge of 0 the defect can capture a hole from the valence-band top, which frees 2.59 eV. The atoms then move, by 3.1 amu^½ Å in mass-weighted distance, and give 1.31 eV to phonons, so the emission peaks at 1.28 eV. Of that relaxation, 0.37 eV is the correction for the cell's size, mostly for the ions' polarisation beyond it. The motion and its forces are only those within the cell. By the forces that set off that motion, the phonons' mean energy is 87 meV, and so the Huang–Rhys factor is 15. That makes the band 0.79 eV wide at half its height in the cold, and 0.82 eV at 300 K. The two states' parabolas cross 0.31 eV up, which is the classical barrier to capture without light. Any error in HSE06's gap passes into these energies.", "At a charge of 0 the electron is loosely trapped. In our tests such ones came out up to 1.1 eV deeper than in HSE06, so that charge's energy and levels aren't settled. That charge may be the lowest in mid-gap, so the energy there isn't settled. H is bonded at −1 as it is at +1, so it isn't a hydride there, and the two electrons are on the host.", "These numbers aren't settled, and are only for information. The charges that came out stable are +1, 0 and −1. With the Fermi level at the valence-band top, the formation energy came out at 0.83 eV at a charge of 0. A localised carrier's energy is from an orbital of the distorted cell without it, and moves with its band edge from r²SCAN to HSE06. Counted from the valence-band top, the runs put the level (+1/0) at 2.59 eV and the level (0/−1) at 3.50 eV. In mid-gap the formation energy came out at 0.13 eV.", "Steam and hydrogen's other gaseous compounds are counted only as solids at 0 K, so in a crystal that hydrogen reduces easily the true formation energy is higher. With the Fermi level less than 1.76 eV above the valence-band top its energy is below zero, so it would form until it had pushed the Fermi level back."], "on_the_method": {"known_error": "This sort of defect wasn't checked systematically, but donors' levels deeper than 0.1 eV were 0.4 eV from measured ones on average, and anion vacancies' 0.6 eV; formation energies were 0.5 eV off for Schottky and Frenkel pairs, nearly all in halides, and a like calculation of neutral oxygen vacancies was 0.8 eV off."}}, "run_times": {"this_property": ["Our DFT code, r²SCAN single point (15 atoms, 4×4×4 k-mesh): 5 s on 4 vCPUs (Intel Xeon).", "Our DFT code, HSE06 single point (15 atoms, 4×4×4 k-mesh): 23 s on 16 vCPUs (Intel Xeon).", "Our DFT code, r²SCAN single point with band energies (15 atoms, 5×5×5 k-mesh, bands at 4 k-points): 9 s on 4 vCPUs (Intel Xeon).", "Our DFT code, r²SCAN DFPT Γ-point phonons, permittivity and Born charges with their ground state (15 atoms, 80 k-points, further k-points of its own for the field's response): 22 s on 16 vCPUs (AMD EPYC).", "pydefect, finite-size charge corrections, 22 runs: 1 to 4 s each on 4 vCPUs (AMD EPYC), summing to 57 s.", "Its runs, timed or not, include those on the perfect crystal, and any on an element, but not those behind its hull of competing phases."]}}